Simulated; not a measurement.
{"formula": "Y2Fe2Co15", "space_group": "R-3m", "property": "electric field gradients and quadrupole couplings", "method": {"name": "r²SCAN", "program": "dft", "known_error": "In our tests on 74 crystals, none a known magnet or with a U, 83 quadrupole couplings lay typically 10% from the measured ones, but small ones can be far off, and in four salts with nearly degenerate d orbitals Fe's Mössbauer splittings were mostly 1.6 to 3 times too large."}, "notes": ["The gradients are for atoms at rest. Vzz is the tensor's principal value of largest size. A coupling is the size of eQVzz/h, for the isotope's tabulated quadrupole moment Q (Stone, IAEA, INDC(NDS)-0833, 2021). A site's number counts its element's sites in the structure's order.", "The gradients are those of the magnetic state, whose order, uneven filling of the orbitals or slight distortion can give a site a gradient or an asymmetry that the structure's symmetry forbids. Where it makes a site's atoms differ, the largest is given. An NQR line leaves out the hyperfine field of that order, which would split it.", "The remaining notes are on the crystal's structure and ground state.", "r²SCAN puts the magnetic metals Cr, Fe and Co too low in energy beside many of their compounds, so one that has been made can seem unstable, most of all where that element is among its competing phases.", "r²SCAN can give a metal moments that are too large, or that the real one lacks, and can choose the wrong order."], "caution": "Some of these results are doubtful; see the notes after them.", "structure": {"cell": {"a": 8.309, "c": 12.107}, "sites": [["Y", "6c", 0, 0, 0.3468], ["Fe", "6c", 0, 0, 0.098], ["Co", "9d", 0.5, 0, 0.5], ["Co", "18f", 0.2869, 0, 0], ["Co", "18h", 0.1662, 0.8338, 0.1799]], "relaxed_in": "r²SCAN", "starting_structure": "a calculated one from the Open Quantum Materials Database"}, "values": {"sites": {"Y": {"Vzz_1e21_V_per_m2": 3.22, "asymmetry": 0.0}, "Fe": {"Vzz_1e21_V_per_m2": 0.67, "asymmetry": 0.0}, "Co1": {"Vzz_1e21_V_per_m2": 6.69, "asymmetry": 0.48, "Vzz_axis": "at 65° to its shortest bond (to Co)", "isotope": "59Co", "quadrupole_coupling_size_MHz": 67.9, "highest_NQR_line_MHz": 14.2}, "Co2": {"Vzz_1e21_V_per_m2": -3.05, "asymmetry": 0.18, "Vzz_axis": "along c", "isotope": "59Co", "quadrupole_coupling_size_MHz": 30.9, "highest_NQR_line_MHz": 6.61}, "Co3": {"Vzz_1e21_V_per_m2": 5.87, "asymmetry": 0.45, "Vzz_axis": "at 70° to its shortest bond (to Co)", "isotope": "59Co", "quadrupole_coupling_size_MHz": 59.6, "highest_NQR_line_MHz": 12.5}}}, "ground_state": {"method": "r²SCAN", "program": "dft", "energy_above_hull_meV_per_atom": 18, "magnetic_order": "ferromagnetic"}, "notes_on_the_results": {"notes": ["By Löwdin's projections, Co1's d orbitals hold 7.78 electrons, and dxy + dx²−y² − (dxz + dyz)/2 − dz² is +0.09, with z along the axis of Vzz; Co2's d orbitals hold 7.77 electrons, and dxy + dx²−y² − (dxz + dyz)/2 − dz² is +0.03, with z along the axis of Vzz; Co3's d orbitals hold 7.76 electrons, and dxy + dx²−y² − (dxz + dyz)/2 − dz² is +0.10, with z along the axis of Vzz. These counts move charge from anions to cations, so they compare only between sites with like neighbours, and to about 0.03 electron. A positive imbalance makes Vzz more positive, but uneven p orbitals, which aren't counted, often outweigh it.", "At Y and Fe, a coarser mesh of k-points may change the gradient by up to a quarter, or by 0.04 × 10²¹ V/m² where it is small."]}, "run_times": {"this_property": ["r²SCAN single point with electric field gradients, 2 runs (19 atoms, spin-polarised): 70 s (400 k-points) and 2.8 min (864 k-points) on 16 vCPUs (Intel Xeon).", "r²SCAN single point (19 atoms, 400 k-points, spin-polarised): 2.5 min on 16 vCPUs (Intel Xeon).", "Together these used 1.7 vCPU-hours."]}}